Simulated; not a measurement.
{"formula": "LaCrC", "space_group": "P4/nmm", "property": "a calculation that gave no result", "of": {"calculation": "the spins' linear response", "settings": {"transition": "Néel", "functional": "r2SCAN"}}, "method": {"name": "the spins' linear response, for the crystal as relaxed in r²SCAN+rVV10", "program": "dft"}, "notes": ["The remaining notes are on the crystal's structure and ground state.", "r²SCAN puts the magnetic metals Cr, Fe and Co too low in energy beside many of their compounds, so one that has been made can seem unstable, most of all where that element is among its competing phases.", "r²SCAN+rVV10 can give a metal moments that are too large, or that the real one lacks, and can choose the wrong order."], "structure": {"origin_choice": 2, "cell": {"a": 3.391, "c": 9.175}, "sites": [["La", "2c", 0.25, 0.25, 0.29], ["Cr", "2a", 0.75, 0.25, 0], ["C", "2c", 0.25, 0.25, 0.8637]], "relaxed_in": "r²SCAN+rVV10", "starting_structure": "a calculated one from the Alexandria database"}, "ground_state": {"method": "r²SCAN+rVV10", "program": "dft", "energy_above_hull_meV_per_atom": 58, "magnetic_order": "antiferromagnetic"}, "notes_on_the_results": {"notes": ["The calculation in r²SCAN gave no ordering temperature. The response couldn't be completed, as happens where a moment dies on the finer mesh or the state is unstable, so there are no values."]}, "run_times": {"this_calculation": ["r²SCAN single point (12 atoms, 64 k-points, spin-polarised, light settings): 12 s on 4 vCPUs (AMD EPYC).", "r²SCAN single point with exchange couplings, stopped by an error (12 atoms, 675 k-points, spin-polarised): 6.1 min on 16 vCPUs (AMD EPYC).", "Together these used 98 vCPU-minutes."]}}